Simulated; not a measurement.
{"material": "amorphous Nb₀.₈P₀.₂O₂.₅ on 4H-SiC", "family": "amorphous insulators on GaN and silicon carbide", "design": {"channel": "4H-SiC", "host": "Nb", "guest": "P", "share": 0.2, "nitrogen": 0}, "what": "one cell of amorphous Nb₀.₈P₀.₂O₂.₅", "formula": "Nb24O75P6", "method": "Quenched from the melt with the learned potential PET-MAD, which also gave the vibrations, and relaxed with its cell in r²SCAN (our DFT code). The gap with vibrations is from one snapshot, so its difference from the gap at rest is noisy. A gap is at Γ. It passes over one filled level for every 20 anions, and up to as many empty ones that are spread over fewer than ten atoms. Our DFT code is version 0.2.0, and VASP is version 6.6.1, in our patched build r10. PET-MAD gives forces in two ways, as the gradient of its energy and by a quicker direct prediction, which needn't agree with it. This cell was quenched with the gradient, and the glasses in the method's own check against measurements with the direct forces. The optical permittivity is from r²SCAN in VASP.", "check_against_measurements": {"summary": "Barriers for holes were compared with 18 photoemission values from three groups, mostly of simple oxides on GaN. A change of insulator within one group's values was 0.63 eV off, against 1.03 eV for predicting no change, but among the metal oxides alone it was hardly better than predicting no change. Barriers for electrons failed the same check (1.6 eV off, no better than no change), and oxynitrides, the interface's own dipole and the other properties are unchecked.", "properties": {"barrier for holes": {"bar": "missed, with an error in a change of 0.63 eV, where 0.5 was allowed and predicting no change gives 1.03", "least_change_taken_as_resolved": "0.65 eV"}}, "failed": {"barrier for electrons": "an error in a change of 1.63 eV, against a bar of 0.50 and 1.60 for predicting no change"}}, "known_limit": "Against 12 measured cases on GaN and SiC, ten of this method's conduction edges were within about 0.8 eV, as often high as low. MgO's was about 3 eV too low, and that of an oxide of Al and Ti 1.5 eV too high. So a change in the barrier for electrons between insulators was no better than predicting none.", "caveats": ["By our own rule, a cell is partly crystallised if its cations' strongest Bragg peak is over half a perfect crystal's. Glassy ones have 0.15 to 0.4 of it, and some lie between.", "The hybrid's gaps of these glasses can miss those of real films by about 2 eV either way. Silica's is 9.9 eV against a measured 8.9 (Afanas'ev and Stesmans, 2000), and MgO's barriers on GaN are 2.3 eV for holes and 0.1 for electrons, against a measured 1.2 and 2.8 (Supardan and colleagues, 2019)."], "quench_ps": 14.1, "partly_crystallised": false, "density_g_cm3": 3.183, "optical_permittivity_zz": 3.278, "gap_ev": {"r2scan": 3.533, "hse06": 4.568, "dielectric_dependent_pbe0": 5.839, "dielectric_dependent_pbe0_with_vibrations": 5.402}, "cations": {"Nb": {"anions_around": 5.25, "median_bond_angstrom": 1.956}, "P": {"anions_around": 4.0, "median_bond_angstrom": 1.536}}, "largest_force_left_ev_angstrom": 0.039, "structure_from_learned_potential": {"lattice_angstrom": [[12.317, 0.0, 0.0], [0.0, 12.317, 0.0], [0.0, 0.0, 12.317]], "sites_fractional": [["Nb", 0.6956, 0.9752, 0.2684], ["O", 0.6059, 0.384, 0.2398], ["O", 0.6029, 0.5374, 0.4068], ["Nb", 0.528, 0.7977, 0.6911], ["O", 0.1857, 0.639, 0.8507], ["O", 0.9283, 0.8059, 0.9044], ["O", 0.5717, 0.9806, 0.9574], ["O", 0.0057, 0.0162, 0.2763], ["O", 0.4309, 0.7394, 0.5736], ["O", 0.9006, 0.7223, 0.1473], ["O", 0.4894, 0.6549, 0.7641], ["O", 0.5872, 0.9502, 0.3905], ["O", 0.6392, 0.8096, 0.7978], ["O", 0.1561, 0.6017, 0.4658], ["P", 0.0097, 0.7773, 0.1277], ["Nb", 0.4807, 0.2662, 0.2969], ["O", 0.2314, 0.0236, 0.5739], ["O", 0.6675, 0.0735, 0.5334], ["Nb", 0.7367, 0.7577, 0.1672], ["Nb", 0.4541, 0.5188, 0.7242], ["O", 0.4599, 0.0605, 0.5044], ["Nb", 0.561, 0.2695, 0.7718], ["Nb", 0.8348, 0.0275, 0.5198], ["O", 0.9798, 0.4021, 0.567], ["O", 0.9413, 0.2472, 0.7435], ["O", 0.571, 0.1566, 0.2858], ["O", 0.6418, 0.1361, 0.8217], ["P", 0.8657, 0.5801, 0.794], ["O", 0.3041, 0.9697, 0.3576], ["O", 0.7167, 0.2959, 0.7214], ["O", 0.2892, 0.0212, 0.8687], ["O", 0.7255, 0.0389, 0.1286], ["Nb", 0.4221, 0.9451, 0.929], ["Nb", 0.1867, 0.8559, 0.3205], ["O", 0.1627, 0.1475, 0.4037], ["O", 0.4785, 0.3802, 0.4146], ["O", 0.8205, 0.0721, 0.6699], ["O", 0.8035, 0.8673, 0.2611], ["O", 0.9276, 0.6721, 0.4976], ["P", 0.8998, 0.4036, 0.3276], ["Nb", 0.6972, 0.4815, 0.2911], ["O", 0.1135, 0.0597, 0.9684], ["Nb", 0.7955, 0.1803, 0.7726], ["Nb", 0.772, 0.8081, 0.8745], ["P", 0.571, 0.0024, 0.5031], ["O", 0.8454, 0.4452, 0.2221], ["O", 0.0727, 0.8072, 0.7284], ["Nb", 0.697, 0.0693, 0.9792], ["O", 0.3989, 0.5695, 0.4279], ["O", 0.2187, 0.7896, 0.5844], ["P", 0.4931, 0.4965, 0.4552], ["Nb", 0.2025, 0.5296, 0.7552], ["Nb", 0.3073, 0.0785, 0.4521], ["Nb", 0.4602, 0.2088, 0.0313], ["O", 0.0794, 0.5516, 0.6565], ["O", 0.1146, 0.8888, 0.4397], ["O", 0.8508, 0.5977, 0.6716], ["O", 0.9884, 0.4817, 0.3668], ["O", 0.7768, 0.9561, 0.906], ["O", 0.5545, 0.4288, 0.7899], ["O", 0.6974, 0.6166, 0.2176], ["O", 0.7779, 0.6334, 0.8603], ["O", 0.7222, 0.7695, 0.0182], ["O", 0.1585, 0.8744, 0.9107], ["O", 0.3995, 0.076, 0.037], ["O", 0.4863, 0.2435, 0.6579], ["O", 0.3894, 0.8378, 0.0087], ["O", 0.5098, 0.4912, 0.5792], ["P", 0.1687, 0.9938, 0.8753], ["O", 0.0728, 0.7203, 0.0374], ["O", 0.123, 0.3926, 0.7815], ["O", 0.8744, 0.4536, 0.8045], ["O", 0.6068, 0.1936, 0.0378], ["O", 0.3027, 0.5713, 0.6382], ["O", 0.984, 0.9611, 0.5843], ["O", 0.0799, 0.7742, 0.233], ["O", 0.0847, 0.1714, 0.1806], ["O", 0.7975, 0.4122, 0.4032], ["O", 0.3357, 0.4654, 0.8075], ["O", 0.4165, 0.2894, 0.1568], ["O", 0.4489, 0.2589, 0.8899], ["O", 0.8336, 0.8088, 0.7198], ["O", 0.1177, 0.0113, 0.7636], ["Nb", 0.9863, 0.3853, 0.7146], ["Nb", 0.302, 0.6874, 0.5162], ["O", 0.8069, 0.8783, 0.5069], ["O", 0.364, 0.2037, 0.3713], ["O", 0.5634, 0.9143, 0.5918], ["O", 0.9468, 0.2904, 0.3156], ["Nb", 0.0839, 0.0304, 0.1274], ["O", 0.4382, 0.8791, 0.7798], ["Nb", 0.0241, 0.5572, 0.5071], ["Nb", 0.0631, 0.7507, 0.8719], ["O", 0.6182, 0.8452, 0.1992], ["Nb", 0.0296, 0.1503, 0.339], ["O", 0.9786, 0.6165, 0.833], ["O", 0.1969, 0.9572, 0.1821], ["O", 0.9411, 0.1273, 0.4661], ["O", 0.9919, 0.8994, 0.0982], ["Nb", 0.1165, 0.9177, 0.6222], ["O", 0.7813, 0.048, 0.3671], ["O", 0.2826, 0.7523, 0.3692], ["O", 0.815, 0.1633, 0.9253], ["Nb", 0.8068, 0.7431, 0.5917], ["O", 0.6637, 0.7174, 0.5994]]}, "structure_after_r2scan": {"lattice_angstrom": [[12.085, 0.095, 0.191], [0.095, 12.946, 0.238], [0.191, 0.238, 12.065]], "sites_fractional": [["Nb", 0.7029, 0.9472, 0.2741], ["O", 0.604, 0.3887, 0.2362], ["O", 0.6069, 0.5258, 0.4069], ["Nb", 0.5191, 0.7901, 0.7024], ["O", 0.1965, 0.6535, 0.8465], ["O", 0.9284, 0.7984, 0.9099], ["O", 0.5585, 0.9802, 0.9492], ["O", 0.9823, 0.0296, 0.2593], ["O", 0.427, 0.7426, 0.5759], ["O", 0.9189, 0.7183, 0.1565], ["O", 0.4856, 0.6476, 0.7653], ["O", 0.5832, 0.9446, 0.3952], ["O", 0.6312, 0.7974, 0.8074], ["O", 0.1594, 0.6121, 0.4518], ["P", 0.0243, 0.7806, 0.1311], ["Nb", 0.4724, 0.2788, 0.305], ["O", 0.2333, 0.0147, 0.5677], ["O", 0.665, 0.0579, 0.5396], ["Nb", 0.7515, 0.7431, 0.1773], ["Nb", 0.4495, 0.5174, 0.7293], ["O", 0.4572, 0.0547, 0.5083], ["Nb", 0.5691, 0.2753, 0.7706], ["Nb", 0.8327, 0.0218, 0.5173], ["O", 0.9835, 0.4212, 0.5797], ["O", 0.946, 0.2485, 0.7563], ["O", 0.5735, 0.1849, 0.3138], ["O", 0.6452, 0.1396, 0.8235], ["P", 0.8745, 0.5884, 0.8029], ["O", 0.3219, 0.9796, 0.3392], ["O", 0.7305, 0.2953, 0.7274], ["O", 0.2784, 0.0259, 0.858], ["O", 0.7131, 0.0109, 0.1282], ["Nb", 0.4064, 0.9487, 0.9312], ["Nb", 0.2074, 0.867, 0.307], ["O", 0.1569, 0.1305, 0.3892], ["O", 0.4572, 0.3956, 0.4099], ["O", 0.8268, 0.0785, 0.6666], ["O", 0.8184, 0.8521, 0.2661], ["O", 0.9231, 0.6754, 0.4866], ["P", 0.9104, 0.4046, 0.3304], ["Nb", 0.7026, 0.4723, 0.2878], ["O", 0.0919, 0.0559, 0.9526], ["Nb", 0.8029, 0.1741, 0.7755], ["Nb", 0.7716, 0.8047, 0.875], ["P", 0.5668, 0.9929, 0.5094], ["O", 0.8573, 0.4378, 0.2194], ["O", 0.0717, 0.8122, 0.7266], ["Nb", 0.6899, 0.0553, 0.9778], ["O", 0.4052, 0.5832, 0.4255], ["O", 0.2099, 0.7891, 0.5731], ["P", 0.4888, 0.4996, 0.4538], ["Nb", 0.193, 0.545, 0.7554], ["Nb", 0.3091, 0.0754, 0.4425], ["Nb", 0.4515, 0.2006, 0.0336], ["O", 0.0851, 0.5757, 0.6486], ["O", 0.1257, 0.9011, 0.4225], ["O", 0.8603, 0.6106, 0.6787], ["O", 0.9908, 0.4857, 0.3679], ["O", 0.7665, 0.9463, 0.9003], ["O", 0.5533, 0.4264, 0.7893], ["O", 0.7115, 0.6039, 0.2162], ["O", 0.7845, 0.6392, 0.8718], ["O", 0.7282, 0.7689, 0.0305], ["O", 0.1557, 0.8798, 0.9048], ["O", 0.3831, 0.0779, 0.0324], ["O", 0.5018, 0.2534, 0.6521], ["O", 0.3699, 0.857, 0.0291], ["O", 0.5014, 0.4867, 0.5798], ["P", 0.157, 0.9938, 0.8637], ["O", 0.0902, 0.7275, 0.0385], ["O", 0.113, 0.411, 0.7844], ["O", 0.8735, 0.4669, 0.8152], ["O", 0.5984, 0.17, 0.045], ["O", 0.303, 0.5786, 0.6382], ["O", 0.9809, 0.9555, 0.5699], ["O", 0.0993, 0.7813, 0.2333], ["O", 0.0833, 0.1698, 0.165], ["O", 0.8024, 0.4049, 0.4056], ["O", 0.325, 0.4698, 0.8105], ["O", 0.4121, 0.2797, 0.1592], ["O", 0.453, 0.2589, 0.8908], ["O", 0.832, 0.8089, 0.7208], ["O", 0.1071, 0.0067, 0.7495], ["Nb", 0.9773, 0.3857, 0.727], ["Nb", 0.305, 0.6926, 0.5105], ["O", 0.802, 0.8773, 0.5089], ["O", 0.3563, 0.2092, 0.3871], ["O", 0.5552, 0.908, 0.6015], ["O", 0.9696, 0.3003, 0.3237], ["Nb", 0.0712, 0.0329, 0.1192], ["O", 0.4235, 0.8647, 0.7915], ["Nb", 0.0263, 0.568, 0.5016], ["Nb", 0.0702, 0.7547, 0.8725], ["O", 0.6278, 0.8175, 0.2269], ["Nb", 0.0257, 0.1531, 0.3248], ["O", 0.9906, 0.6172, 0.8406], ["O", 0.1924, 0.9688, 0.1706], ["O", 0.9292, 0.1247, 0.4529], ["O", 0.9967, 0.8945, 0.0985], ["Nb", 0.1168, 0.9153, 0.6111], ["O", 0.7788, 0.0314, 0.3641], ["O", 0.3012, 0.7662, 0.3641], ["O", 0.8188, 0.1385, 0.93], ["Nb", 0.8076, 0.7457, 0.5897], ["O", 0.6636, 0.7187, 0.6022]]}, "run_times": ["r²SCAN and HSE06 on the channel's crystal in our DFT code (8 atoms): 8 s on 16 vCPUs (Intel Xeon).", "melt and quench of the insulator on the channel with PET-MAD, 10 runs (271 atoms): 1,289 to 2,453 s each on 16 vCPUs (AMD EPYC).", "r²SCAN relaxation of the stack in our DFT code, 10 runs (367 atoms): 304 to 1,024 s each on 16 vCPUs (AMD EPYC, Intel Xeon).", "melt, quench and vibrations of the glass with PET-MAD, on its energy's gradient, 6 runs (105 atoms): 2,734 to 3,630 s each on 4 vCPUs (AMD EPYC).", "r²SCAN relaxation of the glass in our DFT code, 6 runs (105 atoms): 144 to 563 s each on 16 vCPUs (AMD EPYC, Intel Xeon).", "levels of the glass in our DFT code, once with HSE06 and twice with dielectric-dependent PBE0, 6 runs (105 atoms): 278 to 946 s each on 16 vCPUs (AMD EPYC, Intel Xeon)."]}